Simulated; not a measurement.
{"formula": "HfO2", "space_group": "P2_1/c", "property": "a dopant's or impurity's charge states, levels and formation energy", "of": {"defect": "Li on Hf's site"}, "series": ["Guests on Hf's site in HfO2 (P2_1/c)", "Li on Hf's site in different crystals"], "results": {"r²SCAN": {"method": {"name": "r²SCAN supercell at one k-point, searched from several starting structures in PBEsol, corrected for its size, and set against HSE06's band edges, with the energies of the states that are stable or nearly so from a larger supercell of 144 atoms", "program": "VASP 6.6.1 for the supercells and the alignment of the band edges, and our DFT code for the host's permittivities, gap in HSE06 and competing phases, with our own scripts for the search, the relaxations and the size correction", "known_error": "As it's run here, against 16 measured levels of s and p elements on a site (12 in Si or Ge), this method was 0.09 eV off on average, or 7% of the gap (34% at worst), where guessing mid-gap is 31% off. That passed our mark. It gave no value for 2 more. The tests of the method as it's run here weren't blind: the calculation, and our rules for which values count, were refined after results on those cases had been seen, though nothing was fitted to them. Localised holes have come out as much as 0.8 eV too deep, which for Zn in Ga₂O₃ was 108% of the measured depth. Formation energies were checked only for 8 interstitial 3d metals in Si, and were 0.43 eV (16%) from measured ones on average, and mostly too low.", "formation_energies": "They are VASP's, all lowered by 0.10 eV, which is our DFT code's difference from it on single points at a charge of −3, each with its own elements. That is because VASP's PAW files here are lighter."}, "values": {"host_band_gap_in_HSE06_eV": 5.68, "stable_charges": null, "transition_levels": [{"charges": "0/-1", "above_valence_band_eV": null, "below_conduction_band_eV": null}, {"charges": "-1/-2", "above_valence_band_eV": null, "below_conduction_band_eV": null}, {"charges": "-2/-3", "rests_on": "the carrier's orbital in the distorted cell without it, which avoids self-interaction", "above_valence_band_eV": 1.6, "below_conduction_band_eV": 4.09, "kind": "hole localised at the defect"}], "formation_energy_with_fermi_level_at_valence_band_top_eV": {"0": null, "-1": 6.12, "-2": 7.51, "-3": 9.11}, "formation_energy_with_fermi_level_in_mid_gap_eV": 0.58, "growth_for_these_energies": {"favours_the_defect": "most", "chemical_potentials_from_elements_at_0_K_eV": {"Li": -2.77, "Hf": -9.21}, "in_equilibrium_with": ["O₂ gas at 1000 K and 1 bar", "solid Li₂HfO₃ from the Materials Project"]}, "unpaired_electrons": {"-1": 0, "-2": 1, "-3": 0}, "capture_of_a_carrier": {"charge_before": -2, "captures": "electron", "zero_phonon_line_eV": 4.09, "relaxation_energy_eV": 1.22, "mean_phonon_energy_meV": 49, "huang_rhys_factor": 24.9, "classical_barrier_to_nonradiative_capture_eV": 1.7, "emission_peak_if_radiative_eV": 2.87, "emission_width_at_300_K_eV": 0.67}}, "bader_charges": {"method": "Bader's partition of r²SCAN's density in our DFT code, on VASP's structures and spins, in units of e. They are usually much smaller than formal charges.", "by_the_cell's_charge": {"+1": {"guest": 0.9, "atom_that_it_replaces": 2.73, "nearest_neighbours": [{"element": "O", "count": 5, "mean_charge": -1.14, "in_the_perfect_crystal": -1.38}]}, "−1": {"guest": 0.91, "atom_that_it_replaces": 2.73, "nearest_neighbours": [{"element": "O", "count": 5, "mean_charge": -1.12, "in_the_perfect_crystal": -1.36}]}, "−3": {"guest": 0.91, "atom_that_it_replaces": 2.73, "nearest_neighbours": [{"element": "O", "count": 3, "mean_charge": -1.33, "in_the_perfect_crystal": -1.34}]}}}, "second_code": {"method": "Our DFT code repeated the stable states in r²SCAN as single points on VASP's structures and spins, with its own PAW files and its own energies of the elements. It then searched each for a lower electronic state, with the spin free and the atoms held. The structures, the band edges, any change in a larger supercell and any hydrogen-like estimate are taken from the first calculation, so those aren't checked. For a localised carrier only the closed shell at its structure was repeated, since its energy is taken from that.", "levels_above_valence_band": {"(−2/−3)": {"VASP_eV": 1.6, "dft_eV": 1.59, "difference_as_percent_of_the_gap": -0.1}}, "formation_energy_from_the_elements_in_mid_gap": {"VASP_eV": 7.13, "dft_eV": 7.03, "difference_as_percent": -1.5}, "search_by_charge": {"+1": "It found no state more than 0.05 eV lower.", "−1": "It found no state more than 0.05 eV lower.", "−3": "It found no state more than 0.05 eV lower."}}}, "HSE06": {"method": {"name": "HSE06 supercell at one k-point, with the atoms relaxed from where r²SCAN left them after a search in PBEsol, and corrected for its size, with r²SCAN's changes of energy in a larger supercell of 144 atoms", "program": "Our DFT code, after the semilocal runs in VASP 6.6.1, with our own scripts for the search, the relaxations and the size correction", "known_error": "As it's run here, against 18 measured levels of s and p elements on a site (13 in Si or Ge), this method was 0.08 eV off on average, or 9% of the gap (36% at worst), and mostly too high, where guessing mid-gap is 32% off. That passed our mark. The tests of the method as it's run here weren't blind: the calculation, and our rules for which values count, were refined after results on those cases had been seen, though nothing was fitted to them. It usually binds a localised hole less deeply than the study in r²SCAN does."}, "values": {"host_band_gap_eV": 5.72, "stable_charges": [1, 0, -1, -3], "transition_levels": [{"charges": "+1/0", "above_valence_band_eV": 1.51, "below_conduction_band_eV": 4.22}, {"charges": "0/-1", "above_valence_band_eV": 1.55, "below_conduction_band_eV": 4.17}, {"charges": "-1/-3", "above_valence_band_eV": 1.68, "below_conduction_band_eV": 4.04}], "further_charges_may_be_stable": true}}, "DD-RSH-CAM": {"method": {"name": "DD-RSH-CAM supercell at one k-point, with the atoms relaxed from where r²SCAN left them after a search in PBEsol, and corrected for its size, with r²SCAN's changes of energy in a larger supercell of 144 atoms", "program": "Our DFT code, after the semilocal runs in VASP 6.6.1, with our own scripts for the search, the relaxations and the size correction", "known_error": "As it's run here, against 16 measured levels of s and p elements on a site (13 in Si or Ge), this method was 0.10 eV off on average, or 10% of the gap (42% at worst), and mostly too high, where guessing mid-gap is 31% off. That passed our mark. It gave no value for 2 more. The tests of the method as it's run here weren't blind: the calculation, and our rules for which values count, were refined after results on those cases had been seen, though nothing was fitted to them. Localised holes have come out over 1 eV too deep, which for Li in MgO is over 150% of the measured depth."}, "values": {"host_band_gap_eV": 6.84, "stable_charges": [1, 0, -1, -3], "transition_levels": [{"charges": "+1/0", "above_valence_band_eV": 2.21, "below_conduction_band_eV": 4.63}, {"charges": "0/-1", "above_valence_band_eV": 2.37, "below_conduction_band_eV": 4.48}, {"charges": "-1/-3", "above_valence_band_eV": 2.42, "below_conduction_band_eV": 4.42}], "further_charges_may_be_stable": true}}}, "agreement": "The functionals HSE06 and DD-RSH-CAM agree that this defect can turn positive (a donor level) or negative (an acceptor level), and that it is stable at a charge of +1, 0, −1 and −3. A level counts here however deep it is, and needn't dope the crystal. Further charges may be stable in each. The defect has no settled list of charges in r²SCAN. Of the levels that can be compared, (0/−1) differs most: HSE06 and DD-RSH-CAM put it 27% and 35% of the way up their gaps, and differ by 8% of the gap. Levels that aren't settled in r²SCAN are left out of this comparison, and may differ more. These results aren't independent: the hybrids start from r²SCAN's structures and spins, or from each other's, and try no other charge, and r²SCAN takes HSE06's band edges.", "formation_energy_from_the_elements_in_mid_gap": {"about": "The guest comes from its element at 0 K, and any atom that it replaces returns to its own, so no compound limits their chemical potentials. The Fermi level is in the middle of HSE06's gap, and each method has its own lowest charge there. The elements have r²SCAN's structures and magnetic orders in each method, but for weak moments and moves worth under 0.05 eV, and any change that r²SCAN found in a larger supercell is added in each. Unless it's noted otherwise, the r²SCAN and rev-vdW-DF2 values are VASP's, shifted by our DFT code's difference from it on single points in r²SCAN. The HSE06 value comes from the same code and supercells as its levels, with no dispersion forces. The rev-vdW-DF2 value comes from single points in VASP on r²SCAN's structures and spins, at each charge within 0.5 eV of the lowest in r²SCAN. HSE06's and rev-vdW-DF2's formation energies haven't been checked against measurements. HSE06's value rests on elemental Hf, and a hybrid is poorly suited to a metal with partly filled d bands.", "r²SCAN": {"program": "VASP, shifted towards our DFT code", "charge": -3, "energy_eV": 7.03}, "HSE06": {"program": "our DFT code", "charge": -3, "energy_eV": 7.12, "by_charge_with_fermi_level_at_valence_band_top_eV": {"+1": 9.28, "0": 10.79, "−1": 12.34, "−3": 15.71}}, "rev-vdW-DF2": {"program": "VASP, shifted towards our DFT code", "charge": -3, "energy_eV": 6.49}, "agreement": {"on_the_sign": "they agree", "spread_eV": 0.63, "spread_as_percent_of_the_mean_size": 9}}, "explaining_quantities": {"about": "These are for the first supercell, and the charges that came out stable, except those whose energy is only an estimate. Each functional relaxes from the last one's structure, and stops once it's predicted to gain under 8 meV more (16 in r²SCAN, after its first step), so distances may be a few hundredths of an Å off its own minimum, or still the last one's. One k-point can split bonds that should be equal, by as much as 6% for a soft centre in a narrow gap, and so a splitting of that size doesn't show a real distortion. A guest's move off its site may be false too. Orbitals are Kohn–Sham ones at the supercell's one k-point, which misses the band edges, and count from that functional's own valence-band top with no correction for the cell's charge, so they aren't transition levels. The nearest atoms needn't all be bonded.", "host_band_edges_on_r²SCAN's_structure_with_the_mean_potentials_aligned": {"r²SCAN": {"valence_band_top_eV": 0.0, "conduction_band_bottom_eV": 4.55}, "HSE06": {"valence_band_top_eV": -0.7, "conduction_band_bottom_eV": 4.98}}, "host_static_permittivity_in_r²SCAN_principal_values": [14.6, 18.2, 20.1], "r²SCAN": {"moments_and_shares": "within VASP's atomic spheres", "nearest_atoms_of_the_replaced_atom_Å": {"O": [2.04, 2.05, 2.13, 2.14, 2.16, 2.24, 2.25]}, "by_charge": {"+1": {"is_settled": false, "nearest_atoms_Å": {"O": [1.91, 1.95, 2.01, 2.01, 2.11, 2.6, 2.66]}, "guest_off_its_site_Å": 0.8, "largest_move_of_a_host_atom_Å": 1.56, "the_cell's_moment_μB": 0, "highest_filled_orbital": {"eV": -0.09, "percent_on_the_guest": 0}, "lowest_empty_orbital": {"eV": 3.23, "percent_on_the_guest": 0}}, "-1": {"is_settled": false, "no_atom_moved_in_this_functional": true, "nearest_atoms_Å": {"O": [1.94, 2.05, 2.09, 2.23, 2.26, 2.58, 2.61]}, "guest_off_its_site_Å": 0.34, "largest_move_of_a_host_atom_Å": 0.85, "the_cell's_moment_μB": 0, "highest_filled_orbital": {"eV": 0.26, "percent_on_the_guest": 0}, "lowest_empty_orbital": {"eV": 3.81, "percent_on_the_guest": 0}}, "-2": {"is_settled": false, "nearest_atoms_Å": {"O": [1.96, 2.02, 2.11, 2.46, 2.49, 2.54, 2.57]}, "guest_off_its_site_Å": 0.29, "largest_move_of_a_host_atom_Å": 0.25, "percent_of_the_trapped_carrier_on_the_guest": 0}, "-3": {"is_settled": false, "no_atom_moved_in_this_functional": true, "nearest_atoms_Å": {"O": [1.94, 2.03, 2.16, 2.38, 2.45, 2.5, 2.64]}, "guest_off_its_site_Å": 0.24, "largest_move_of_a_host_atom_Å": 0.2, "the_cell's_moment_μB": 0, "highest_filled_orbital": {"eV": 0.08, "percent_on_the_guest": 0}, "lowest_empty_orbital": {"eV": 4.87, "percent_on_the_guest": 0}}}}, "HSE06": {"moments_and_shares": "Hirshfeld's and Voronoi's, in our DFT code", "nearest_atoms_of_the_replaced_atom_Å": {"O": [2.04, 2.05, 2.13, 2.14, 2.16, 2.24, 2.25]}, "by_charge": {"+1": {"nearest_atoms_Å": {"O": [1.9, 1.93, 2.0, 2.01, 2.08, 2.59, 2.61]}, "guest_off_its_site_Å": 0.8, "largest_move_of_a_host_atom_Å": 1.6, "the_cell's_moment_μB": 0, "highest_filled_orbital": {"eV": -0.07, "percent_on_the_guest": 0}, "lowest_empty_orbital": {"eV": 5.46, "percent_on_the_guest": 0}}, "0": {"nearest_atoms_Å": {"O": [1.9, 1.9, 2.05, 2.38, 2.46, 2.57, 2.68]}, "guest_off_its_site_Å": 0.55, "largest_move_of_a_host_atom_Å": 1.0, "the_cell's_moment_μB": 1, "moment_on_the_guest_μB": 0.01, "highest_filled_orbital": {"eV": -0.03, "percent_on_the_guest": 0}, "lowest_empty_orbital": {"eV": 2.59, "percent_on_the_guest": 1}}, "-1": {"nearest_atoms_Å": {"O": [1.92, 2.03, 2.09, 2.21, 2.24, 2.53, 2.61]}, "guest_off_its_site_Å": 0.35, "largest_move_of_a_host_atom_Å": 0.84, "the_cell's_moment_μB": 0, "highest_filled_orbital": {"eV": 0.37, "percent_on_the_guest": 1}, "lowest_empty_orbital": {"eV": 5.58, "percent_on_the_guest": 0}}, "-3": {"nearest_atoms_Å": {"O": [1.93, 2.02, 2.15, 2.36, 2.44, 2.5, 2.63]}, "guest_off_its_site_Å": 0.24, "largest_move_of_a_host_atom_Å": 0.2, "the_cell's_moment_μB": 0, "highest_filled_orbital": {"eV": 0.07, "percent_on_the_guest": 0}, "lowest_empty_orbital": {"eV": 6.04, "percent_on_the_guest": 0}}}}, "DD-RSH-CAM": {"moments_and_shares": "Hirshfeld's and Voronoi's, in our DFT code", "nearest_atoms_of_the_replaced_atom_Å": {"O": [2.05, 2.05, 2.13, 2.14, 2.15, 2.24, 2.25]}, "by_charge": {"+1": {"nearest_atoms_Å": {"O": [1.89, 1.94, 2.01, 2.01, 2.1, 2.58, 2.62]}, "guest_off_its_site_Å": 0.79, "largest_move_of_a_host_atom_Å": 1.63, "the_cell's_moment_μB": 0, "highest_filled_orbital": {"eV": -0.08, "percent_on_the_guest": 0}, "lowest_empty_orbital": {"eV": 6.77, "percent_on_the_guest": 1}}, "0": {"nearest_atoms_Å": {"O": [1.89, 1.89, 2.04, 2.4, 2.48, 2.62, 2.72]}, "guest_off_its_site_Å": 0.59, "largest_move_of_a_host_atom_Å": 1.05, "the_cell's_moment_μB": 1, "moment_on_the_guest_μB": 0.0, "highest_filled_orbital": {"eV": -0.03, "percent_on_the_guest": 0}, "lowest_empty_orbital": {"eV": 4.25, "percent_on_the_guest": 2}}, "-1": {"nearest_atoms_Å": {"O": [1.92, 2.04, 2.09, 2.23, 2.26, 2.57, 2.63]}, "guest_off_its_site_Å": 0.37, "largest_move_of_a_host_atom_Å": 0.86, "the_cell's_moment_μB": 0, "highest_filled_orbital": {"eV": 0.32, "percent_on_the_guest": 1}, "lowest_empty_orbital": {"eV": 6.79, "percent_on_the_guest": 0}}, "-3": {"nearest_atoms_Å": {"O": [1.93, 2.03, 2.15, 2.38, 2.47, 2.51, 2.64]}, "guest_off_its_site_Å": 0.25, "largest_move_of_a_host_atom_Å": 0.21, "the_cell's_moment_μB": 0, "highest_filled_orbital": {"eV": 0.05, "percent_on_the_guest": 0}, "lowest_empty_orbital": {"eV": 7.16, "percent_on_the_guest": 0}}}}}, "structure": {"host": {"relaxed_in": "r²SCAN", "relaxed_by": "our DFT code", "cell": {"a": 5.113, "b": 5.182, "c": 5.295, "beta": 99.47}, "sites": [["Hf", "4e", 0.2237, 0.0419, 0.2917], ["O", "4e", 0.052, 0.7423, 0.5215], ["O", "4e", 0.4299, 0.1661, 0.6561]], "starting_structure": "a measured one from the Crystallography Open Database"}, "defect_in_r²SCAN": {"supercell_vectors_Å": [[5.978, -5.182, -5.23], [5.978, 5.182, -5.23], [3.385, 0.0, 10.441]], "the_16_nearest_atoms_from_the_guest_by_charge_Å": {"+1, not settled": [["O", 1.81, 0.42, 0.46], ["O", 0.03, -1.43, -1.32], ["O", -0.42, 1.22, -1.54], ["O", -0.91, 1.28, 1.25], ["O", -0.44, -1.52, 1.4], ["O", 2.04, 1.58, -0.37], ["O", 1.67, 0.84, 1.89], ["Hf", -1.43, -2.48, -0.26], ["O", -2.69, -1.01, 0.49], ["Hf", -1.43, 2.65, -0.26], ["Hf", -1.92, -0.36, 2.32], ["Hf", -0.97, -0.33, -2.86], ["Hf", 1.12, 2.26, -2.47], ["O", -2.26, -1.76, -2.14], ["Hf", 0.27, 2.31, 2.71], ["O", -3.17, 1.57, -0.59]], "-1, not settled": [["O", 1.72, -0.82, 0.36], ["O", -0.79, -1.21, -1.46], ["O", 1.0, 1.83, 0.15], ["O", -1.28, -1.28, 1.3], ["O", 0.91, 1.33, 1.58], ["O", -1.21, 1.48, -1.73], ["O", -1.8, 1.5, 1.15], ["Hf", -2.27, -2.21, -0.39], ["Hf", 2.43, -0.14, 2.11], ["O", 1.13, -1.47, 2.95], ["Hf", -1.83, -0.1, -2.99], ["O", 2.08, -1.63, -2.33], ["Hf", -2.75, -0.11, 2.22], ["O", 1.08, -3.33, -0.7], ["Hf", 2.8, -2.26, -0.42], ["Hf", -2.22, 2.85, -0.38]], "-2, not settled": [["O", 1.61, -0.96, 0.56], ["O", 0.99, 1.68, -0.52], ["O", -0.87, -1.4, -1.32], ["O", -1.42, 1.26, -1.56], ["O", -1.35, -1.51, 1.44], ["O", 0.59, 0.79, 2.34], ["O", -1.78, 1.32, 1.29], ["Hf", 0.27, 2.25, -2.35], ["Hf", 2.34, -0.37, 2.34], ["Hf", -2.35, -2.4, -0.24], ["O", 1.98, -1.81, -2.13], ["Hf", -1.93, -0.29, -2.83], ["Hf", -2.33, 2.64, -0.23], ["O", 1.44, 0.77, -3.16], ["Hf", 2.67, -2.43, -0.21], ["Hf", -2.77, -0.29, 2.34]], "-3, not settled": [["O", 1.6, -1.07, 0.24], ["O", 0.94, 1.61, -0.8], ["O", 0.54, 0.71, 1.97], ["O", -0.93, -1.5, -1.58], ["O", -1.41, -1.62, 1.18], ["O", -1.93, 1.22, 1.01], ["O", -1.49, 1.18, -1.83], ["Hf", 2.17, -0.39, 2.06], ["Hf", -0.67, 2.14, 2.53], ["Hf", 0.22, 2.15, -2.62], ["Hf", -2.41, -2.5, -0.51], ["Hf", -2.39, 2.54, -0.49], ["Hf", -2.84, -0.38, 2.08], ["O", 1.05, -1.93, 2.83], ["O", 3.33, 1.16, 0.89], ["O", 1.94, -1.93, -2.42]]}}}, "notes": {"on all the methods": ["Charges from +1 to −3 were calculated, in a supercell of 72 atoms whose images lie 9.5 Å apart. There, at one mean-value k-point, away from Γ, VASP relaxed 103 defect structures with PBEsol, and then, with r²SCAN, the best at each charge that the defect held. A relaxation stops, often at its first step in the second functional, once it is predicted to gain under 4 meV more in the first or 8 meV in the second (16 after its first step), and that gain is counted. One that runs out of steps may have up to 50 meV left. The size correction (after Kumagai and Oba) uses a static permittivity of 15 to 20 by axis. Of the structures in PBEsol, 44 began from random distortions, at charges of +1, 0, −1, −2 and −3, and 20 of these came to no usable end. Where PBEsol left other forms near the best there, the lowest few were relaxed in r²SCAN too. Last, three in PBEsol began from the best structure of a nearby charge. That stage found no clearly lower state that is counted.", "This Li has no valence electron left to give once the defect's charge is −3, so at −1 and +1 the further holes are on the host's atoms.", "Only the nearest neighbours are listed, so longer bonds may be left out.", "Every value leaves out spin–orbit coupling, which in r²SCAN hardly changes the host's gap.", "The host was relaxed with its symmetry kept. On a coarser k-mesh that both codes took, VASP's gap with the supercell's PAW files differs from our DFT code's in HSE06 by −0.087 eV (−1.5%), and in DD-RSH-CAM by −0.165 eV (−2.4%). The conduction-band bottom is set by our DFT code's gap, so depths below it from VASP's cells would change by as much against VASP's own.", "DD-RSH-CAM's share of exact exchange comes from the electronic permittivity in r²SCAN, and wasn't made self-consistent. Fitted to the screening in the random-phase approximation on r²SCAN's bands, its inverse range is 1.51 Å⁻¹.", "The search can still miss a lower structure. In 91 settled defects of a random sample, twelve further random starting structures at each charge that they held lowered the least energy at some Fermi level by over 0.1 eV in 11, in r²SCAN's first supercell. The median of those falls was 0.4 eV (17% of the gap), and the largest 1.9 eV. Counting unstable charges too, 27 of 424 states fell by over 0.1 eV. This record's values include no such further random structures.", "To scale any error here, 0.1 eV is 1.8% of this crystal's gap in HSE06. The tests and other runs of ours that the methods' notes cite mostly used earlier builds of the programs."], "on r²SCAN": ["Aligned by the mean electrostatic potential, HSE06's valence-band top lies 0.70 eV below r²SCAN's, and its conduction-band bottom 0.43 eV above r²SCAN's, whose gap is 4.55 eV with the supercell's settings. Unless it is said below, a deep level stays put while those edges move, so its depth changes by that edge's shift.", "With r²SCAN, VASP also relaxed the states that are stable or nearly so in a larger supercell, of 144 atoms whose images lie 12.4 Å apart, and corrected them likewise. That changed their energies by +0.02 eV at +1, +0.07 eV at −1, −0.01 eV at −2, +0.03 eV at −2 with the hole trapped and +0.04 eV at −3. The results include those changes, while the structures and the relaxation that follows a capture are the first cell's. Any other charge takes the change of the nearest one that was repeated without a trapped carrier. Counting from the valence-band top, the first cell alone gave (+1/−1) unsettled at 1.30 eV; (−1/−2) at 1.44 eV; (−2/−3) at 1.58 eV.", "The level (0/−1) isn't settled: at a charge of 0, its hole might trap itself in so polar a crystal, and no distortion that would trap it was calculated. Whatever that state's energy, the charges +1 and −1 cross 1.33 eV above the valence-band top and 4.36 eV below the conduction-band bottom, so the acceptor level is at least that deep. The level (−1/−2) isn't settled, since if the localised hole comes out too deep, it comes out too near the valence band. The crossing (−1/−3) doesn't depend on that, and lies 1.49 eV above the valence-band top. At the level (−2/−3) the hole is localised on a single O (one with 2 Hf and 1 Li neighbours). Its energy is taken from the orbital that it empties, in the distorted cell with that orbital filled, since r²SCAN would spread it out, and moves with the valence-band top from r²SCAN to HSE06.", "At a charge of −3, it has 3 O at 1.94 to 2.16 Å, where Hf had 7 O at 2.04 to 2.25 Å (of which 4 O are now 2.38 to 2.64 Å away). At a charge of −1, it has 5 O at 1.94 to 2.26 Å, where Hf had 7 O at 2.04 to 2.25 Å (of which 2 O are now 2.58 to 2.61 Å away), and lies 0.3 Å off the site, and one O atom has moved 0.8 Å off its site, and two O have formed a bond of 1.51 Å. At a charge of +1, it has 5 O at 1.91 to 2.11 Å, where Hf had 7 O at 2.04 to 2.25 Å (of which 2 O are now 2.60 to 2.66 Å away), and lies 0.8 Å off the site, and one O atom has moved 1.6 Å towards the defect's site, and two O have formed a bond of 1.44 Å. At a charge of −2 the defect has the localised hole. 68% of its orbital is on one O, with 10% on another O nearby. The first O's 2 bonds to Hf, of 1.96 Å, lengthen by between 0.10 and 0.13 Å, and its bond to Li, of 2.16 Å, lengthens by 0.38 Å. The O moves 0.18 Å relative to those neighbours.", "At a charge of −2 the defect can capture an electron from the conduction-band bottom, which frees 4.09 eV. The atoms then move, by 3.1 amu^½ Å in mass-weighted distance, and give 1.22 eV to phonons, so the emission peaks at 2.87 eV. Of that relaxation, 0.28 eV is the correction for the cell's size, mostly for the ions' polarisation beyond it. The motion and its forces are only those within the cell. By the forces that set off that motion, the phonons' mean energy is 49 meV, and so the Huang–Rhys factor is 25. That makes the band 0.57 eV wide at half its height in the cold, and 0.67 eV at 300 K. The two states' parabolas cross 1.7 eV up, which is the classical barrier to capture without light. Any error in HSE06's gap passes into these energies. Stiff modes rule the phonons' mean energy, so the Huang–Rhys factor is a lower bound. In our tests of an earlier version of this method in GaN, emission peaks were 0.15 to 0.9 eV too low, or 4 to 26% of its gap.", "These further numbers aren't settled. A state at a charge of 0 isn't counted, since this method can't put a further, loosely held hole on the same footing as the trapped first one. If it is counted, then by r²SCAN's own states, at +1, 0, −1, −2 and −3, without the trapped one, (+1/0) lies 1.23 eV above the valence-band top, and (0/−1) lies 1.42 eV above the valence-band top.", "By this method a hole also traps itself in the perfect crystal, by 0.40 eV, so no more than the rest of its depth binds it to the defect. Whether a charge more positive than 0 is stable isn't known, since that turns on an energy that this method can't give.", "These numbers aren't settled, and are only for information. The charges that came out stable are +1, −1, −2 and −3. With the Fermi level at the valence-band top, the formation energy came out at 3.47 eV at a charge of +1 and 6.01 eV or less at 0. A bound isn't a run's energy, but that of the next charge with a weakly bound carrier added. Counted from the valence-band top, the runs put the level (+1/−1) at 1.32 eV and the level (−1/−2) at 1.39 eV.", "O₂ is taken as no richer than at 1000 K and 1 bar, and all else is at 0 K. With the Fermi level less than 2.65 eV below the conduction-band bottom its energy is below zero, so it would form until it had pushed the Fermi level back.", "The charge −2 is stable by only 0.10 eV, which is within this method's error, so it may not be stable at all. HSE06 often makes so wide a gap too narrow, by a few tenths of an eV or, in the widest, by over 2 eV, so levels may lie further from one edge or both than is given, and one just inside the true gap may be missed. The edges' error also passes into the formation energies of charged states, and of those with a shallow or localised carrier.", "The chemical potentials rest on energies at 0 K in r²SCAN, by our DFT code, of the elements, the host and any competing phases, each relaxed within its symmetry and searched for lower magnetic states in small cells. Those phases were picked from lists of known and predicted crystals by earlier calculations and learned potentials' estimates, so one may have been missed. Unmeasured cells that seem to be only the host with a little of the guest weren't counted.", "The potentials depend on a compound of which our lists have no measured structure. If it isn't really so stable, the defect would usually cost less.", "Between the charges +1 and −1 this Li's Bader charge changes by only 0.01 e, so the carriers that make that difference probably lie mostly on the host's atoms.", "Between the charges −1 and −3 this Li's Bader charge changes by only 0.01 e, so the carriers that make that difference probably lie mostly on the host's atoms."], "on HSE06": ["Our DFT code then relaxed the perfect cell and six of the defect's structures in HSE06, on the same lattice. The perfect cell's atoms hardly moved. The valence-band top and the gap of 5.72 eV are HSE06's by our DFT code for the crystal's own cell, whose atoms were relaxed likewise, but on a k-mesh and with its symmetry kept. That widened the gap by 0.04 eV.", "At each structure's end our DFT code searched for a lower electronic state, with the net spin free. The atoms were held in that search, so it can miss a state that is lower only once they have moved. For the states that count it found none more than 0.03 eV lower.", "With r²SCAN, VASP also relaxed the states that are stable or nearly so in a larger supercell, of 144 atoms whose images lie 12.4 Å apart, and corrected them likewise. That changed their energies by +0.02 eV at +1, +0.07 eV at −1, +0.03 eV at −2 and +0.04 eV at −3. HSE06 wasn't run in that cell, and its energies at those charges are given the same changes. Any other charge takes the change of the nearest one that was repeated without a trapped carrier. Where its own hole is spread and not trapped, that state takes the change of the one without it.", "As the Fermi level rises through the gap, the defect's charge goes from +1 to 0, then −1, then −3. (+1/0) lies 1.51 eV above the valence-band top and 4.22 eV below the conduction-band bottom. (0/−1) lies 1.55 eV above the valence-band top and 4.17 eV below the conduction-band bottom. (−1/−3) lies 1.68 eV above the valence-band top and 4.04 eV below the conduction-band bottom. It takes more than one electron at once (negative U), and there the charge −2 lies 0.35 eV higher.", "Counting from the valence-band top, the study from r²SCAN's energies, in HSE06's gap of 5.68 eV on r²SCAN's structure, has (+1/−1) unsettled at 1.33 eV; (−1/−2) unsettled at 1.39 eV; (−2/−3) at 1.60 eV. That study's energy at a charge of −2 isn't plain r²SCAN's, whose self-interaction tends to spread a carrier. The trapped hole's energy is taken from its orbital, as calculated in the same structure without that carrier. Not all of that study's levels are settled.", "At a charge of −3, it has 3 O at 1.93 to 2.15 Å, where Hf had 7 O at 2.04 to 2.24 Å (of which 4 O are now 2.36 to 2.63 Å away). At a charge of −1, it has 5 O at 1.92 to 2.24 Å, where Hf had 7 O at 2.04 to 2.24 Å (of which 2 O are now 2.53 to 2.61 Å away), and lies 0.4 Å off the site, and one O atom has moved 0.8 Å off its site, and two O have formed a bond of 1.46 Å. At a charge of 0, with one unpaired electron and 88% of the atoms' spin on two O, it has 3 O at 1.90 to 2.05 Å, where Hf had 7 O at 2.04 to 2.24 Å (of which 4 O are now 2.38 to 2.68 Å away), and lies 0.5 Å off the site, and one O atom has moved 1.0 Å off its site, and two O have formed a bond of 1.30 Å. At a charge of +1, it has 5 O at 1.90 to 2.08 Å, where Hf had 7 O at 2.04 to 2.24 Å (of which 2 O are now 2.59 to 2.61 Å away), and lies 0.8 Å off the site, and one O atom has moved 1.6 Å towards the defect's site, and two O have formed a bond of 1.39 Å.", "The defect's own relaxation in HSE06 gained 0.12 eV at +1, 0.11 eV at 0, 0.06 eV at −1, 0.28 eV at −2 and 0.01 eV at −3. With self-interaction taken out, the study in r²SCAN traps a hole 1.60 eV from the valence-band top, at a charge of −2. Methods can differ by half an eV or more on such a carrier, even on one structure.", "The following capture's numbers are only for information, and aren't settled, since one of its two states isn't counted as stable. At a charge of −1 the defect can capture an electron from the conduction-band bottom, which frees 3.69 eV. The atoms then move, by 6.1 amu^½ Å in mass-weighted distance, and give 3.95 eV to phonons, which is more than that, so it gives off no light. Of that relaxation, 0.31 eV is the correction for the cell's size, mostly for the ions' polarisation beyond it. The motion and its forces are only those within the cell. By the forces that set off that motion, the phonons' mean energy is 46 meV, and so the Huang–Rhys factor is 85. The two states' parabolas cross 0.00 eV up, which is the classical barrier to capture without light. Any error in HSE06's gap passes into these energies. This capture is at the level (−1/−2), 2.03 eV above the valence-band top and 3.69 eV below the conduction-band bottom. That isn't among the levels above, since the state at a charge of −2 misses being stable by 0.35 eV where it comes nearest. In that state, with one unpaired electron and 82% of the atoms' spin on one O, it has 5 O at 1.92 to 2.33 Å, where Hf had 7 O at 2.04 to 2.24 Å (of which 2 O are now 2.54 to 2.60 Å away).", "The charge 0 is stable by only 0.02 eV, which is within this method's error, so it may not be stable at all. HSE06 often makes so wide a gap too narrow, by a few tenths of an eV or, in the widest, by over 2 eV, so levels may lie further from one edge or both than is given, and one just inside the true gap may be missed.", "The search didn't go past a charge of +1, at which two O are bonded to each other. Such a state can often take a further hole, so a higher charge may be stable.", "The search can miss holes that are trapped on separate anions, and the hybrid was given a further start for them only where its notes say so, on one choice of atoms. So a state with several holes may lie lower than any here, by some tenths of an eV or more, which would move or add levels on the valence band's side."], "on DD-RSH-CAM": ["Our DFT code then relaxed the perfect cell and six of the defect's structures in DD-RSH-CAM, on the same lattice. The perfect cell's atoms moved by up to 0.02 Å, which gained 0.04 eV, and the defect's structures were given the same moves beforehand. The valence-band top and the gap of 6.84 eV are DD-RSH-CAM's by our DFT code for the crystal's own cell, whose atoms were relaxed likewise, but on a k-mesh and with its symmetry kept. That widened the gap by 0.09 eV. DD-RSH-CAM's share of exact exchange falls from 100% at short range to 22% at long range, which is the inverse of the crystal's electronic permittivity, and is half way between at 0.3 Å. Where a band edge is made of d levels whose shell isn't full, DD-RSH-CAM's gap can be far too wide: by 1 to 3 eV in the monoxides from MnO to NiO (Liu et al., 2020, J. Phys.: Condens. Matter 32, 015502). In our tests it is 0.7 eV too wide in TiO₂, whose shell is empty, and in LiCoO₂, whose cobalt has no moment, it is 6.5 eV where HSE06 gives 4.2.", "At each structure's end our DFT code searched for a lower electronic state, with the net spin free. The atoms were held in that search, so it can miss a state that is lower only once they have moved. For the states that count it found none more than 0.03 eV lower.", "With r²SCAN, VASP also relaxed the states that are stable or nearly so in a larger supercell, of 144 atoms whose images lie 12.4 Å apart, and corrected them likewise. That changed their energies by +0.02 eV at +1, +0.07 eV at −1, +0.03 eV at −2 and +0.04 eV at −3. DD-RSH-CAM wasn't run in that cell, and its energies at those charges are given the same changes. Any other charge takes the change of the nearest one that was repeated without a trapped carrier. Where its own hole is spread and not trapped, that state takes the change of the one without it.", "As the Fermi level rises through the gap, the defect's charge goes from +1 to 0, then −1, then −3. (+1/0) lies 2.21 eV above the valence-band top and 4.63 eV below the conduction-band bottom. (0/−1) lies 2.37 eV above the valence-band top and 4.48 eV below the conduction-band bottom. (−1/−3) lies 2.42 eV above the valence-band top and 4.42 eV below the conduction-band bottom. It takes more than one electron at once (negative U), and there the charge −2 lies 0.15 eV higher.", "Counting from the valence-band top, the study from r²SCAN's energies, in HSE06's gap of 5.7 eV, has (+1/−1) unsettled at 1.33 eV; (−1/−2) unsettled at 1.39 eV; (−2/−3) at 1.60 eV. That puts (−2/−3) 4.09 eV below HSE06's conduction-band bottom. That study's energy at a charge of −2 isn't plain r²SCAN's, whose self-interaction tends to spread a carrier. The trapped hole's energy is taken from its orbital, as calculated in the same structure without that carrier. Not all of that study's levels are settled.", "At a charge of −3, it has 3 O at 1.93 to 2.15 Å, where Hf had 7 O at 2.04 to 2.25 Å (of which 4 O are now 2.38 to 2.64 Å away). At a charge of −1, it has 5 O at 1.92 to 2.26 Å, where Hf had 7 O at 2.04 to 2.25 Å (of which 2 O are now 2.57 to 2.63 Å away), and lies 0.4 Å off the site, and one O atom has moved 0.9 Å off its site, and two O have formed a bond of 1.45 Å. At a charge of 0, with one unpaired electron and 92% of the atoms' spin on two O, it has 3 O at 1.89 to 2.04 Å, where Hf had 7 O at 2.04 to 2.25 Å (of which 4 O are now 2.40 to 2.72 Å away), and lies 0.6 Å off the site, and one O atom has moved 1.0 Å off its site, and two O have formed a bond of 1.28 Å. At a charge of +1, it has 5 O at 1.89 to 2.10 Å, where Hf had 7 O at 2.04 to 2.25 Å (of which 2 O are now 2.58 to 2.62 Å away), and lies 0.8 Å off the site, and one O atom has moved 1.6 Å off its site, and two O have formed a bond of 1.38 Å.", "The defect's own relaxation in DD-RSH-CAM gained 0.20 eV at +1, 0.18 eV at 0, 0.07 eV at −1, 0.40 eV at −2 and 0.01 eV at −3. With self-interaction taken out, the study in r²SCAN traps a hole 1.60 eV from the valence-band top, at a charge of −2. Methods can differ by half an eV or more on such a carrier, even on one structure.", "The following capture's numbers are only for information, and aren't settled, since one of its two states isn't counted as stable. At a charge of −1 the defect can capture an electron from the conduction-band bottom, which frees 4.27 eV. The atoms then move, by 6.0 amu^½ Å in mass-weighted distance, and give 4.29 eV to phonons, which is more than that, so it gives off no light. Of that relaxation, 0.30 eV is the correction for the cell's size, mostly for the ions' polarisation beyond it. The motion and its forces are only those within the cell. By the forces that set off that motion, the phonons' mean energy is 39 meV, and so the Huang–Rhys factor is 109. The two states' parabolas cross 0.00 eV up, which is the classical barrier to capture without light. Any error in DD-RSH-CAM's gap passes into these energies. This capture is at the level (−1/−2), 2.57 eV above the valence-band top and 4.27 eV below the conduction-band bottom. That isn't among the levels above, since the state at a charge of −2 misses being stable by 0.15 eV where it comes nearest. In that state, with one unpaired electron and 87% of the atoms' spin on one O, it has 5 O at 1.91 to 2.35 Å, where Hf had 7 O at 2.04 to 2.25 Å (of which 2 O are now 2.55 to 2.62 Å away).", "The charge 0 is stable by only 0.08 eV, which is within this method's error, so it may not be stable at all.", "The search didn't go past a charge of +1, at which two O are bonded to each other. Such a state can often take a further hole, so a higher charge may be stable.", "The search can miss holes that are trapped on separate anions, and the hybrid was given a further start for them only where its notes say so, on one choice of atoms. So a state with several holes may lie lower than any here, by some tenths of an eV or more, which would move or add levels on the valence band's side."]}, "run_times": ["HSE06 single point, with a search for lower states, in our DFT code, 2 runs (72 atoms): 16 to 26 s each on one H200.", "HSE06 relaxation, with a search for lower states, in our DFT code (72 atoms): 21 s on one H100.", "HSE06 band edges of the host in our DFT code (12 atoms): 18 s on 16 vCPUs (AMD EPYC).", "HSE06 relaxation of the host's own cell in our DFT code (12 atoms): 77 s on 8 vCPUs (AMD EPYC).", "HSE06 band edges of the host in our DFT code (12 atoms): 34 s on 8 vCPUs (AMD EPYC).", "HSE06 relaxation, with a search for lower states, in our DFT code, 6 runs (72 atoms): 406 to 1,170 s each on 8 vCPUs (AMD EPYC).", "DD-RSH-CAM single point, with a search for lower states, in our DFT code (72 atoms): 35 s on one H100.", "DD-RSH-CAM relaxation, with a search for lower states, in our DFT code (72 atoms): 17 s on one H200.", "DD-RSH-CAM band edges of the host in our DFT code (12 atoms): 44 s on 16 vCPUs (AMD EPYC).", "DD-RSH-CAM relaxation of the host's own cell in our DFT code (12 atoms): 110 s on 8 vCPUs (AMD EPYC).", "DD-RSH-CAM band edges of the host in our DFT code (12 atoms): 155 s on 8 vCPUs (Intel Xeon).", "DD-RSH-CAM relaxation, with a search for lower states, in our DFT code, 6 runs (72 atoms): 738 to 1,806 s each on 8 vCPUs (AMD EPYC).", "DD-RSH-CAM single point, with a search for lower states, in our DFT code (72 atoms): 32 s on one H200.", "HSE06 single point of a reference in our DFT code, 2 runs (1 to 2 atoms): 10 to 61 s each on 8 vCPUs (AMD EPYC).", "r²SCAN single point, with a search for lower states, in our DFT code, 5 runs (72 atoms): 39 to 75 s each on 8 vCPUs (AMD EPYC).", "r²SCAN single point of a reference in our DFT code, 2 runs (1 to 2 atoms): 3 to 7 s each on 8 vCPUs (AMD EPYC)."]}